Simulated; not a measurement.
{"formula": "Se", "space_group": "P3_221", "property": "orbital make-up of the electronic states", "method": {"name": "r²SCAN+rVV10, with Löwdin's projections of the states", "program": "our DFT code", "known_error": "In our tests on 61 crystals, our DFT code and VASP agreed within 0.05 eV on a centre and 1 point on a share nine times in ten, but another choice of orbitals often changes a share by 10 to 60% of itself, and typically moves a centre by 0.1 eV, or by 0.3 for an early metal's d and 0.7 for a metal's p."}, "notes": ["Our DFT code projects the states on free atoms' orbitals, made orthogonal by Löwdin's method, and our own script averages over energy, so counts and shares are approximate.", "A shell's centre is the mean energy of the middle 80% of its filled states, over all its element's atoms, and its marks are the means around their 10% and 90% points. Its count includes its share of the bonds, so a formally empty shell has one too.", "Energies are from the valence-band top, and states are counted down to −17 eV. A shell may have gaps between its marks, so its centre is a mean and needn't be a level. Weight in a distant band can pull a mark far out, and the centre too.", "The shares of the highest filled and the lowest empty state are means over any states that are degenerate with them. Those within 0.3 eV can differ, since a flatter band nearby can outweigh that state.", "The rest of the states lies in shells that aren't named, such as most elements' outer s, or in no orbital, as between the atoms.", "These states are calculated without spin–orbit coupling, which would split Se 4p.", "The remaining notes are on the crystal's structure and ground state.", "The gap in r²SCAN+rVV10 is typically 20 to 30% too narrow, by our tests."], "values": {"filled_shells": {"Se 4p": {"electrons_per_atom": 4.1, "centre_eV": -2.99, "lower_mark_eV": -7.2, "upper_mark_eV": -0.6}}, "shares_within_0.3_eV_of_the_valence_band_top_percent": {"Se 4p": 97, "the rest": 3}, "shares_within_0.3_eV_of_the_conduction_band_bottom_percent": {"Se 4p": 86, "the rest": 14}, "shares_of_the_highest_filled_state_percent": {"Se 4p": 97, "the rest": 3}, "shares_of_the_lowest_empty_state_percent": {"Se 4p": 84, "the rest": 16}}, "structure": {"cell": {"a": 7.771, "c": 4.859}, "sites": [["Se", "3a", 0.1286, 0, "2/3"], ["Se", "6c", 0.221, 0.6912, 0.0964]], "relaxed_in": "r²SCAN+rVV10", "starting_structure": "a calculated one from the Alexandria database"}, "ground_state": {"method": "r²SCAN+rVV10", "program": "our DFT code", "energy_above_hull_meV_per_atom": 21, "magnetic_order": "none"}, "notes_on_the_results": {"notes": ["The remaining notes are on the crystal's structure and ground state.", "Another structure of this formula, a measured one (COD 9008579) in space group P3_221 too but with its atoms arranged differently, lies 21 meV per atom below the crystal."]}, "run_times": {"this_property": ["Our DFT code, r²SCAN+rVV10 single point with density of states (9 atoms, 80 k-points, 972-point k-mesh for the density of states): 28 s on 16 vCPUs (AMD EPYC)."]}}